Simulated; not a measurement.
{"material": "ZrO2 with Ge on 6.25% of the cation sites, with the dopants filling adjacent cation planes in turn, normal to the polar phase's c axis, stress-free", "wanted": "its permittivity, stiffness and piezoelectric constants", "series": ["ZrO2 with 2 Ge on cation sites, in a cell of 32 formula units, stress-free: the dopants' arrangement changes", "ZrO2 with 2 X on cation sites, in a cell of 32 formula units, with the dopants filling adjacent cation planes in turn, normal to the polar phase's c axis, stress-free: the element X changes", "ZrO2 with n Ge on cation sites, in a cell of 32 formula units, with the dopants filling adjacent cation planes in turn, normal to the polar phase's c axis, stress-free: the number n changes"], "method": "Plane-wave PAW DFT in our DFT code, at 0 K, in a neutral periodic cell of 32 formula units, Zr30Ge2O64, with a smooth cutoff centred at 570 eV (510 in HSE06). Structures were searched with the learned potential PET-MAD, and relaxed on the forces of r²SCAN+rVV10. The search for the tetragonal phase leans against forms in which Hf and Zr lose their eighth bond, so such a form can lie lower. The cell's edges are relaxed and its angles held, but for the monoclinic one. Values in r²SCAN, PBEsol, LDA and HSE06 are each relaxed again in that functional, on its own lattice. Gaps are between the last filled and the first empty level on four k-points that include Γ, after a search for lower electronic states. Optical permittivities and Born charges are by perturbation theory, on k-points that our DFT code refines. The ions' harmonic response, the stiffness and the Berry phases are by finite differences on the k-point (¼, ¼, ¼), and in HSE06 on those four points.", "definitions": "Permittivities are relative and at fixed strain, stiffnesses are at fixed field, and piezoelectric constants are the proper ones. All are those of one domain, with no part from moving walls, hopping defects or a change of phase. Axes 1, 2 and 3 are x, y and z, which lie along or near each cell's a, b and c. In the polar phase a is the long axis, and c points along the polarisation as counted from the fluorite structure. The tetragonal phase has a cell like the fluorite's, and its fourfold axis is that of its largest shift, which is usually a. d33f is along c, with the plane across it clamped. A mean is a third of the trace. The effective polar frequency is that at which one vibration with all the Born charges' strength would give the ions' part of the permittivity. The shifts are means along axis 3, for a field or a strain along it, and linearity is tested only there. Coordinations are Hoppe's effective ones.", "known_errors": ["Mean errors of r²SCAN+rVV10 against measurements at room temperature, with marks that were set beforehand: monoclinic and polar fluorites' static permittivity, 17% on 4 values (mark 25%); bulk yttria-stabilised zirconia's static permittivity, 21% on 4 values (mark 20%) and 44% on 1 change with doping, which misses; doped tetragonal and cubic films' static permittivity, 41% on 6 values (mark 25%), which misses; yttria-stabilised zirconia's optical permittivity, 9% on 1 value (mark 10%).", "For HfO2 and its alloys alone, the sizes were off by these amounts: static permittivity −31 to +145% (8 values).", "For ZrO2 and its alloys alone, the sizes were off by these amounts: static permittivity −11 to +27% (6 values); optical permittivity +9% (1 value).", "Laboratories differ by up to about half on these permittivities. Stiffnesses, piezoelectric constants, strained films and uncompensated vacancies weren't checked against measurements.", "Against denser k-meshes, in one or two doped cells, the semilocal permittivities, stiffnesses and e33 moved by 0.2% at most, and the shears' e by under 2%, but the one k-point splits tetragonal HfO2's two equal principal values by up to 6%.", "In 16 polar cells VASP, along our DFT code's patterns of shifts, differed on average by 2.9% in the ions' part of ε33, 3.7% in e33 and 0.6% in C33.", "In 3 doped hafnias, the standard deviation between two or three quasi-random arrangements was 0 to 2% in the monoclinic phase's mean static permittivity, 1 to 5% in the polar one's, 18 to 39% in the tetragonal one's and 7 to 43% in e33.", "In 5 doped zirconias, the standard deviation between two or three quasi-random arrangements was 0 to 1% in the monoclinic phase's mean static permittivity, 1 to 10% in the polar one's, 2 to 7% in the tetragonal one's and 3 to 32% in e33."], "doubts": ["Some of these results are doubtful; see the notes after them."], "phases": {"polar orthorhombic (Pca2₁)": {"mean_static_permittivity": {"r²SCAN+rVV10": 29.0, "r²SCAN": 29.1, "PBEsol": 28.1, "LDA": 26.3, "HSE06": 27.5}, "static_permittivity_11_22_33": {"r²SCAN+rVV10": [21.9, 29.5, 35.6], "r²SCAN": [20.9, 31.1, 35.5], "PBEsol": [22.6, 30.4, 31.4], "LDA": [21.4, 28.0, 29.5], "HSE06": [20.3, 29.7, 32.4]}, "mean_optical_permittivity": {"r²SCAN+rVV10": 4.99, "r²SCAN": 4.96, "PBEsol": 5.46, "LDA": 5.44, "HSE06": 4.62}, "e33_C_per_m2": {"r²SCAN+rVV10": -1.83, "r²SCAN": -1.6, "PBEsol": -1.64, "LDA": -1.87, "HSE06": -1.48}, "e31_C_per_m2": {"r²SCAN+rVV10": -2.16, "r²SCAN": -2.13, "PBEsol": -2.07, "LDA": -1.61, "HSE06": -2.25}, "e32_C_per_m2": {"r²SCAN+rVV10": -3.14, "r²SCAN": -2.6, "PBEsol": -2.16, "LDA": -2.15, "HSE06": -2.22}, "e15_C_per_m2": {"r²SCAN+rVV10": -0.93, "r²SCAN": -0.61, "PBEsol": -0.52, "LDA": -0.38, "HSE06": -0.62}, "e24_C_per_m2": {"r²SCAN+rVV10": 0.75, "r²SCAN": 0.88, "PBEsol": 0.98, "LDA": 1.02, "HSE06": 0.77}, "d33_pm_per_V": {"r²SCAN+rVV10": 1.3, "r²SCAN": -1.0, "PBEsol": -1.8, "LDA": -2.8, "HSE06": -1.1}, "d31_pm_per_V": {"r²SCAN+rVV10": -2.1, "r²SCAN": -3.9, "PBEsol": -4.6, "LDA": -1.9, "HSE06": -5.9}, "d32_pm_per_V": {"r²SCAN+rVV10": -19.7, "r²SCAN": -7.5, "PBEsol": -4.0, "LDA": -4.1, "HSE06": -4.6}, "d15_pm_per_V": {"r²SCAN+rVV10": -53.9, "r²SCAN": -19.5, "PBEsol": -8.8, "LDA": -5.5, "HSE06": -19.2}, "d24_pm_per_V": {"r²SCAN+rVV10": 4.9, "r²SCAN": 11.5, "PBEsol": 14.0, "LDA": 13.8, "HSE06": 9.9}, "d33f_pm_per_V": {"r²SCAN+rVV10": -5.15, "r²SCAN": -4.36, "PBEsol": -4.47, "LDA": -4.89, "HSE06": -3.85}, "C11_C22_C33_GPa": {"r²SCAN+rVV10": [312, 351, 389], "r²SCAN": [286, 365, 389], "PBEsol": [308, 355, 371], "LDA": [352, 374, 384], "HSE06": [274, 382, 399]}, "C23_C13_C12_GPa": {"r²SCAN+rVV10": [130, 102, 119], "r²SCAN": [133, 92, 116], "PBEsol": [128, 102, 120], "LDA": [134, 120, 141], "HSE06": [136, 85, 113]}, "C44_C55_C66_GPa": {"r²SCAN+rVV10": [68, 38, 86], "r²SCAN": [70, 38, 84], "PBEsol": [70, 61, 99], "LDA": [75, 73, 111], "HSE06": [73, 37, 85]}, "Hill_bulk_and_shear_moduli_GPa": {"r²SCAN+rVV10": [188, 69], "r²SCAN": [188, 76], "PBEsol": [192, 88], "LDA": [211, 97], "HSE06": [187, 78]}, "gap_eV": {"r²SCAN+rVV10": 4.29, "r²SCAN": 4.32, "PBEsol": 3.72, "LDA": 3.73, "HSE06": 5.52}, "lattice_constants_A": {"r²SCAN+rVV10": [5.295, 5.051, 5.068], "r²SCAN": [5.316, 5.063, 5.08], "PBEsol": [5.277, 5.037, 5.059], "LDA": [5.226, 5.002, 5.021], "HSE06": [5.302, 5.046, 5.065]}, "what_explains_them_in_r²SCAN+rVV10": {"volume_per_cation_site_A3": 33.88, "density_g_per_cm3": 5.982, "by_element": {"Ge": {"coordination": 4.7, "bond_A": 1.867, "bader_charge_e": 2.5, "mean_born_charge_e": 4.32, "shift_against_O_pm_per_MV_per_cm": 0.55, "shift_against_O_pm_per_percent_of_strain": -0.5}, "Zr": {"coordination": 6.5, "bond_A": 2.135, "bader_charge_e": 2.69, "mean_born_charge_e": 5.37, "shift_against_O_pm_per_MV_per_cm": 1.41, "shift_against_O_pm_per_percent_of_strain": -1.33}, "O": {"coordination": 3.1, "bond_A": 2.11, "bader_charge_e": -1.34, "mean_born_charge_e": -2.65}}, "largest_shear_stress_that_the_held_shape_leaves_GPa": 1.1, "anions'_mean_polar_shift_A": 0.227, "effective_polar_frequency_per_cm": 277, "ions'_part_of_the_permittivity_33": {"linear": 30.6, "between fields of ±1 MV/cm": 31.2}, "with_the_ions_clamped": {"e33_C_per_m2": 0.6, "C33_GPa": 439}, "ions'_part_of_e33_C_per_m2": {"linear": -2.43, "between strains of ±0.5%": -2.43}}}, "tetragonal (P4₂/nmc)": {"mean_static_permittivity": {"r²SCAN+rVV10": 38.3, "r²SCAN": 43.2, "PBEsol": 40.1, "LDA": 33.0, "HSE06": 41.2}, "static_permittivity's_principal_values": {"r²SCAN+rVV10": [19.6, 46.3, 49.1], "r²SCAN": [19.2, 52.1, 58.2], "PBEsol": [21.3, 48.0, 51.0], "LDA": [23.6, 35.0, 40.5], "HSE06": [19.5, 48.9, 55.3]}, "mean_optical_permittivity": {"r²SCAN+rVV10": 5.05, "r²SCAN": 5.02, "PBEsol": 5.52, "LDA": 5.53, "HSE06": 4.68}, "Hill_bulk_and_shear_moduli_GPa": {"r²SCAN+rVV10": [193, 71]}, "gap_eV": {"r²SCAN+rVV10": 4.63, "r²SCAN": 4.64, "PBEsol": 4.06, "LDA": 4.05, "HSE06": 5.82}, "lattice_constants_A": {"r²SCAN+rVV10": [5.195, 5.076, 5.064], "r²SCAN": [5.223, 5.084, 5.076], "PBEsol": [5.171, 5.067, 5.053], "LDA": [5.09, 5.041, 5.015], "HSE06": [5.2, 5.067, 5.06]}, "share_of_Hf_and_Zr_with_eight_bonds_of_those_that_vacancies_allow": {"r²SCAN+rVV10": 1.0, "r²SCAN": 1.0, "PBEsol": 1.0, "LDA": 1.0, "HSE06": 1.0}, "what_explains_them_in_r²SCAN+rVV10": {"volume_per_cation_site_A3": 33.39, "density_g_per_cm3": 6.071, "by_element": {"Ge": {"coordination": 4.0, "bond_A": 1.789, "bader_charge_e": 2.49, "mean_born_charge_e": 3.9, "shift_against_O_pm_per_MV_per_cm": 0.97}, "Zr": {"coordination": 6.7, "bond_A": 2.151, "bader_charge_e": 2.7, "mean_born_charge_e": 5.43, "shift_against_O_pm_per_MV_per_cm": 1.79}, "O": {"coordination": 3.1, "bond_A": 2.108, "bader_charge_e": -1.34, "mean_born_charge_e": -2.67}}, "largest_shear_stress_that_the_held_shape_leaves_GPa": 0.5, "anions'_mean_tetragonal_shift_along_a_b_c_A": [0.28, 0.09, 0.0], "effective_polar_frequency_per_cm": 236, "ions'_part_of_the_permittivity_33": {"linear": 43.8, "between fields of ±1 MV/cm": 43.9}}}, "monoclinic (P2₁/c)": {"mean_static_permittivity": {"r²SCAN+rVV10": 19.7, "r²SCAN": 20.2, "PBEsol": 20.6, "LDA": 19.4, "HSE06": 19.1}, "static_permittivity's_principal_values": {"r²SCAN+rVV10": [16.5, 20.1, 22.5], "r²SCAN": [17.0, 20.6, 22.9], "PBEsol": [17.3, 20.9, 23.4], "LDA": [16.3, 19.9, 22.2], "HSE06": [16.4, 19.4, 21.4]}, "mean_optical_permittivity": {"r²SCAN+rVV10": 4.83, "r²SCAN": 4.81, "PBEsol": 5.27, "LDA": 5.26, "HSE06": 4.48}, "Hill_bulk_and_shear_moduli_GPa": {"r²SCAN+rVV10": [209, 85]}, "gap_eV": {"r²SCAN+rVV10": 4.05, "r²SCAN": 4.1, "PBEsol": 3.41, "LDA": 3.37, "HSE06": 5.28}, "lattice_constants_A": {"r²SCAN+rVV10": [5.348, 5.124, 5.154], "r²SCAN": [5.367, 5.139, 5.163], "PBEsol": [5.324, 5.114, 5.159], "LDA": [5.269, 5.073, 5.131], "HSE06": [5.354, 5.131, 5.147]}, "what_explains_them_in_r²SCAN+rVV10": {"angles_deg": [90.0, 90.0, 98.8], "volume_per_cation_site_A3": 34.9, "density_g_per_cm3": 5.808, "by_element": {"Ge": {"coordination": 5.6, "bond_A": 1.919, "bader_charge_e": 2.52, "mean_born_charge_e": 4.45, "shift_against_O_pm_per_MV_per_cm": 0.67}, "Zr": {"coordination": 6.5, "bond_A": 2.133, "bader_charge_e": 2.68, "mean_born_charge_e": 5.29, "shift_against_O_pm_per_MV_per_cm": 0.58}, "O": {"coordination": 3.3, "bond_A": 2.118, "bader_charge_e": -1.34, "mean_born_charge_e": -2.62}}, "largest_shear_stress_that_the_held_shape_leaves_GPa": 1.6, "effective_polar_frequency_per_cm": 347, "ions'_part_of_the_permittivity_33": {"linear": 15.3, "between fields of ±1 MV/cm": 15.4}}}}, "changes": {"from": "ZrO2 with Ge on 6.25% of the cation sites, stress-free", "the polar phase's mean static permittivity": {"r²SCAN+rVV10": 2.0, "r²SCAN": 1.0, "PBEsol": 0.1, "LDA": 0.4, "HSE06": 0.4, "methods_agree_on_the_sign": "too close to tell"}, "the polar phase's e33, in C/m²": {"r²SCAN+rVV10": 0.06, "r²SCAN": 0.15, "PBEsol": 0.12, "LDA": 0.07, "HSE06": 0.24, "methods_agree_on_the_sign": "yes"}, "the polar phase's d33 with its plane clamped, in pm/V": {"r²SCAN+rVV10": -0.19, "r²SCAN": 0.23, "PBEsol": 0.31, "LDA": 0.2, "HSE06": 0.55, "methods_agree_on_the_sign": "no"}, "the tetragonal phase's mean static permittivity": {"r²SCAN+rVV10": -1.0, "r²SCAN": -1.3, "PBEsol": -1.3, "LDA": -0.5, "HSE06": -2.1, "methods_agree_on_the_sign": "yes"}, "the monoclinic phase's mean static permittivity": {"r²SCAN+rVV10": 0.0, "r²SCAN": -0.1, "PBEsol": 0.1, "LDA": 0.0, "HSE06": -0.1, "methods_agree_on_the_sign": "too close to tell"}}, "r²SCAN+rVV10_structure_of_the_polar_phase": {"cell_A": [[10.589, 0.0, 0.0], [0.0, 10.102, 0.0], [0.0, 0.0, 10.136]], "fractional_positions": {"Ge": "0.9699 0.0005 0.9906; 0.2394 0.2427 0.9893", "Zr": "0.9853 0.9913 0.5043; 0.0113 0.7643 0.7580; 0.0214 0.7589 0.2509; 0.9849 0.4940 0.9952; 0.9894 0.4944 0.4945; 0.0104 0.2611 0.7500; 0.0192 0.2441 0.2401; 0.7594 0.9926 0.7492; 0.7704 0.9923 0.2488; 0.7369 0.7564 0.9983; 0.7341 0.7581 0.4995; 0.7618 0.4950 0.7465; 0.7689 0.4934 0.2530; 0.7382 0.2588 0.9994; 0.7379 0.2602 0.4995; 0.4903 0.9981 0.9981; 0.4838 0.9913 0.5014; 0.5087 0.7557 0.7512; 0.5151 0.7581 0.2515; 0.4889 0.4921 0.0058; 0.4820 0.4923 0.5035; 0.5139 0.2569 0.7502; 0.5194 0.2582 0.2543; 0.2613 0.9968 0.7549; 0.2660 0.9938 0.2497; 0.2386 0.7560 0.0030; 0.2331 0.7567 0.5051; 0.2592 0.4916 0.7560; 0.2667 0.4876 0.2474; 0.2343 0.2569 0.5006", "O": "0.8578 0.8656 0.8750; 0.8834 0.8577 0.6250; 0.8641 0.8551 0.3711; 0.9103 0.8724 0.1157; 0.9218 0.6023 0.8305; 0.8173 0.5920 0.5714; 0.9317 0.5946 0.3252; 0.8231 0.5988 0.0792; 0.8582 0.3607 0.8704; 0.8879 0.3609 0.6224; 0.8647 0.3566 0.3727; 0.8977 0.3579 0.1205; 0.9313 0.0957 0.8364; 0.8209 0.0969 0.5814; 0.9318 0.0934 0.3325; 0.8225 0.0926 0.0709; 0.6082 0.8908 0.8740; 0.6334 0.8923 0.6250; 0.6135 0.8935 0.3748; 0.6480 0.8899 0.1242; 0.6757 0.6566 0.8252; 0.5676 0.6572 0.5768; 0.6804 0.6570 0.3254; 0.5708 0.6582 0.0762; 0.6087 0.3909 0.8745; 0.6354 0.3917 0.6252; 0.6145 0.3941 0.3769; 0.6487 0.3924 0.1241; 0.6787 0.1554 0.8271; 0.5690 0.1577 0.5744; 0.6869 0.1565 0.3248; 0.5733 0.1580 0.0777; 0.3573 0.8608 0.8751; 0.3833 0.8594 0.6270; 0.3622 0.8580 0.3756; 0.3991 0.8709 0.1241; 0.4248 0.5896 0.8292; 0.3185 0.5945 0.5828; 0.4292 0.5947 0.3302; 0.3243 0.5976 0.0812; 0.3502 0.3504 0.8961; 0.3839 0.3598 0.6358; 0.3626 0.3582 0.3828; 0.4072 0.3744 0.1422; 0.4303 0.0925 0.8229; 0.3185 0.0949 0.5806; 0.4321 0.0946 0.3272; 0.3200 0.1106 0.0709; 0.0976 0.9007 0.8981; 0.1342 0.8927 0.6366; 0.1135 0.8921 0.3834; 0.1605 0.8653 0.1446; 0.1755 0.6631 0.8274; 0.0654 0.6585 0.5812; 0.1803 0.6493 0.3371; 0.0790 0.6373 0.0870; 0.1032 0.4037 0.8613; 0.1368 0.3932 0.6170; 0.1122 0.3895 0.3599; 0.1608 0.3523 0.1062; 0.1810 0.1657 0.8390; 0.0716 0.1522 0.5861; 0.1802 0.1518 0.3321; 0.0666 0.1174 0.0805"}}, "notes_on_the_results": {"doubts": ["The polar phase's softest strain has a modulus of 19 GPa in r²SCAN+rVV10, 33 GPa in r²SCAN, 60 GPa in PBEsol, 71 GPa in LDA and 33 GPa in HSE06, so the constants d that involve it are uncertain."]}, "run_times": ["one phase's search with PET-MAD, and its r²SCAN+rVV10 relaxations in our DFT code, 6 runs (96 atoms): 222 to 435 s each on 8 vCPUs (AMD EPYC).", "r²SCAN+rVV10 relaxations and responses to fields and strains, for 3 phases, in our DFT code (96 atoms): 2,923 s on 16 vCPUs (AMD EPYC).", "the phases relaxed again in r²SCAN, in our DFT code, with steps from PET-MAD (96 atoms): 260 s on 8 vCPUs (AMD EPYC).", "r²SCAN relaxations and responses to fields and strains, for 3 phases, in our DFT code (96 atoms): 1,111 s on 16 vCPUs (AMD EPYC).", "the phases relaxed again in PBEsol, in our DFT code, with steps from PET-MAD (96 atoms): 121 s on 8 vCPUs (AMD EPYC).", "PBEsol relaxations and responses to fields and strains, for 3 phases, in our DFT code (96 atoms): 928 s on 16 vCPUs (AMD EPYC).", "the phases relaxed again in LDA, in our DFT code, with steps from PET-MAD (96 atoms): 235 s on 8 vCPUs (AMD EPYC).", "LDA relaxations and responses to fields and strains, for 3 phases, in our DFT code (96 atoms): 1,007 s on 16 vCPUs (AMD EPYC).", "HSE06 relaxations and responses to fields and strains, for 3 phases, in our DFT code (96 atoms): 332 s on one H200."]}